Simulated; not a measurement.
{"formula": "AgZn3(CO3)4", "space_group": "C2", "property": "Bader charges", "method": {"name": "r²SCAN, with Bader's analysis of the density", "program": "our DFT code", "known_error": "In our tests on over 100 crystals, our DFT code's and VASP's mean charges of an element differed by 0.01 e in the median, and by about 0.3 e at most, in perchlorates, where our DFT code's match a calculation with all the electrons."}, "notes": ["Sites are numbered by element in the order of the structure's list, and are given only where an element's atoms differ by 0.05 e or more.", "A Bader charge is not an oxidation state: in a salt it's usually smaller, and in an alloy it also counts how the atoms share the space.", "Our own script averages the atoms' charges, and gives any maximum of the density on a bond between two like atoms of a non-metal or metalloid to those atoms.", "The remaining notes are on the crystal's structure and ground state.", "r²SCAN can choose the wrong magnetic order, or give one to a crystal that really has none."], "caution": "The crystal's structure or ground state is in some doubt; see the notes after the results.", "values": {"mean_charges_e": {"Ag": 1.05, "Zn": 1.48, "C": 2.39, "O": -1.25}, "charges_of_unlike_sites_e": {"O1": -1.28, "O2": -1.28, "O3": -1.28, "O4": -1.22, "O5": -1.26, "O6": -1.28, "O7": -1.2}, "mean_basin_volumes_Å3": {"Ag": 15.8, "Zn": 8.8, "C": 2.9, "O": 12.5}}, "structure": {"cell": {"a": 7.544, "b": 9.538, "c": 6.074, "beta": 111.56}, "sites": [["Ag", "2a", 0, 0, 0], ["Zn", "2a", 0, 0.4287, 0], ["Zn", "4c", 0.2295, 0.737, 0.5351], ["C", "2b", 0, 0.0052, 0.5], ["C", "2b", 0, 0.4671, 0.5], ["C", "4c", 0.2295, 0.6998, 0.0417], ["O", "2b", 0, 0.6017, 0.5], ["O", "2b", 0, 0.8721, 0.5], ["O", "4c", 0.0673, 0.3997, 0.3649], ["O", "4c", 0.0803, 0.0729, 0.3785], ["O", "4c", 0.1774, 0.766, 0.1881], ["O", "4c", 0.2035, 0.265, 0.0952], ["O", "4c", 0.2189, 0.5636, 0.0276]], "relaxed_in": "r²SCAN", "starting_structure": "a calculated one from the Alexandria database"}, "ground_state": {"method": "r²SCAN", "program": "our DFT code", "energy_above_hull_meV_per_atom": 35, "magnetic_order": "antiferromagnetic", "kind_of_order_is_decided_in_this_method": false}, "notes_on_the_results": {"notes": ["The remaining notes are on the crystal's structure and ground state.", "The crystal's relaxation began in space group R32 with 20 atoms in the primitive cell, and didn't keep that symmetry.", "The magnetic order is undecided, since the states that were compared may fill their orbitals differently.", "Against the structure on which the magnetic orders were first compared, the lowest one's relaxation shifts atoms by up to 0.25 Å.", "Without a U, the gap in r²SCAN of a compound with moments on an open d shell can be several times too narrow."]}, "run_times": {"this_property": ["Our DFT code, r²SCAN single point with Bader charges (40 atoms, 108 k-points, spin-polarised): 2.5 min on 16 vCPUs (AMD EPYC)."]}}